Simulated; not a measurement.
{"formula": "BaWO4", "space_group": "I4_1/a", "property": "the band gap in LAK, TASK, mTASK or HLE17, semilocal stand-ins for a hybrid", "method": {"name": "a meta-GGA made for gaps, starting from the crystal as relaxed in r²SCAN", "program": "VASP 6.6.1", "settings": {"functional": "LAK"}, "run_in": "LAK", "in_general": "Each meta-GGA is self-consistent on the ground state's structure and magnetic order, without spin–orbit coupling. In our tests against measured gaps, mean errors for s–p semiconductors and wide-gap insulators were: TASK +0.1 and −0.5 eV, mTASK +0.4 and +0.5, LAK −0.2 and −2.4, HLE17 −0.3 and −1.7, and r²SCAN −0.6 and −2.5. All were low for oxides with empty d shells, and TASK averaged −0.7 in oxides and fluorides. VASP gives the levels, and our own scripts find the band edges. Any check in GPAW calls Libxc through a wrapper of our own for LAK and HLE17, and makes some of its PAW files afresh."}, "structure": {"origin_choice": 2, "cell": {"a": 5.644, "c": 12.687}, "sites": [["Ba", "4a", 0, 0.25, 0.125], ["W", "4b", 0, 0.25, 0.625], ["O", "16f", 0.125, 0.0196, 0.7036]], "relaxed_in": "r²SCAN", "starting_structure": "a calculated one from the Materials Project"}, "values": {"band_gap_in_LAK_in_eV": 5.41, "excess_of_the_least_direct_gap_over_the_band_gap_in_LAK_in_eV": 0.05}, "notes_on_the_results": {"notes": ["Band gap in LAK, by VASP, on the structure that r²SCAN gave: 5.41 eV, indirect, from Γ to the zone-boundary point k = (0, 0, 1). The least direct gap is 5.46 eV, at Γ. Here k is in the reciprocal axes of the conventional cell.", "Band gap in r²SCAN itself, by our DFT code in the ground state: 5.25 eV, indirect, from Γ to the zone-boundary point k = (0, 0, 1)."]}, "run_times": {"this_calculation": ["VASP, LAK ground state and band-edge search (12 atoms, 4×4×4 k-mesh): 3.5 min on 16 vCPUs (AMD EPYC)."]}}